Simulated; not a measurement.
{"formula": "CuSbS3", "space_group": "R-3", "property": "Seebeck coefficient against doping and temperature", "of": {"carriers": "electrons"}, "method": {"name": "Boltzmann equation at a constant relaxation time, on HSE06's bands with spin–orbit coupling, as our own script fitted them to its levels and r²SCAN's", "program": "The DFT code and BoltzTraP2 26.3.1", "known_error": "In our tests on 16 doped crystals with gaps under 1 eV in r²SCAN, it missed 66 measured coefficients by 20 μV/K in the median, and nine in ten by under 70."}, "notes": ["BoltzTraP2 interpolated the bands from 506 k-points that symmetry leaves distinct, and misses further points near the edges by about 2 meV.", "Each mass is that of one parabolic band with as many electrons and the same conductivity or Seebeck coefficient. Those are of the electrons alone, and count the undoped crystal's own among them.", "The values without an axis are for grains of all orientations side by side.", "While one sign of carrier conducts, the coefficient depends on how the relaxation time changes with energy, and not on its length. The second set of values has scattering in proportion to the density of states, which in doped crystals missed measurements by more, nearly always falling short, and sometimes had the wrong sign.", "Doping only moves the Fermi level in the static crystal's bands, which is crude at 10²¹ per cm³. Phonon drag and polarons are left out, and whether the crystal can be so doped or so heated isn't calculated.", "The remaining notes are on the crystal's structure and ground state.", "r²SCAN+rVV10 puts Cu's and Ag's filled d levels too high, so such a compound's gap is typically 0.6 to 1.1 eV too narrow, and can close."], "caution": "Some of these results are doubtful; see the notes after them.", "values": {"net_doping_per_cm3": [1e+18, 1e+19, 1e+20, 1e+21], "seebeck_coefficient_microvolt_per_K": {"300 K": [-276, -134, -86, -22], "600 K": [-450, -272, -144, -50], "900 K": [-420, -358, -194, -76]}, "seebeck_coefficient_with_scattering_by_density_of_states_microvolt_per_K": {"300 K": [-205, -41, 24, 23], "600 K": [-320, -133, -2, 21], "900 K": [-384, -212, -50, 14]}, "seebeck_coefficient_by_axis_microvolt_per_K": {"a": {"300 K": [-279, -139, -90, -20], "600 K": [-458, -279, -150, -46], "900 K": [-412, -364, -198, -71]}, "c": {"300 K": [-264, -113, -51, -54], "600 K": [-407, -226, -100, -103], "900 K": [-481, -317, -163, -128]}}, "conductivity_over_relaxation_time_1e18_per_ohm_m_s": {"300 K": [0.16, 1.3, 6.9, 33], "600 K": [0.097, 0.89, 6.2, 32], "900 K": [0.087, 0.64, 5.2, 29]}, "conductivity_over_relaxation_time_by_axis_1e18_per_ohm_m_s": {"a": {"300 K": [0.2, 1.7, 9.3, 46], "600 K": [0.12, 1.1, 8.3, 44], "900 K": [0.12, 0.85, 7.1, 39]}, "c": {"300 K": [0.087, 0.67, 2.3, 6.5], "600 K": [0.042, 0.36, 1.9, 7.2], "900 K": [0.028, 0.22, 1.5, 7.3]}}, "undoped_seebeck_coefficient_microvolt_per_K": {"600 K": -348, "900 K": -144}, "undoped_seebeck_coefficient_with_scattering_by_density_of_states_microvolt_per_K": {"600 K": -678, "900 K": -439}, "undoped_seebeck_coefficient_by_axis_microvolt_per_K": {"a": {"600 K": -300, "900 K": -111}, "c": {"600 K": -730, "900 K": -506}}, "undoped_conductivity_over_relaxation_time_1e18_per_ohm_m_s": {"600 K": 0.0017, "900 K": 0.051}, "undoped_conductivity_over_relaxation_time_by_axis_1e18_per_ohm_m_s": {"a": {"600 K": 0.0023, "900 K": 0.071}, "c": {"600 K": 0.00059, "900 K": 0.013}}, "undoped_carriers_of_each_sign_per_cm3": {"600 K": 1.3e+16, "900 K": 5.2e+17}, "fermi_level_above_the_conduction_band_bottom_eV": {"300 K": [-0.01, 0.08, 0.19, 0.48], "600 K": [-0.12, 0.01, 0.16, 0.45], "900 K": [-0.25, -0.09, 0.11, 0.41]}, "conductivity_mass_in_electron_masses": {"300 K": [0.17, 0.21, 0.41, 0.86], "600 K": [0.29, 0.32, 0.46, 0.89], "900 K": [0.43, 0.44, 0.54, 0.99]}, "seebeck_mass_in_electron_masses": {"300 K": [0.18, 0.24, 0.65, 0.74], "600 K": [0.36, 0.41, 0.62, 0.85], "900 K": [0.53, 0.55, 0.66, 0.87]}, "highest_power_factor_over_relaxation_time_1e10_W_per_m_K2_s": {"300 K": 5.1, "600 K": 13, "900 K": 21}, "doping_at_that_power_factor_per_cm3": {"300 K": 1e+20, "600 K": 1e+20, "900 K": 2e+20}, "seebeck_coefficient_at_that_power_factor_microvolt_per_K": {"300 K": -87, "600 K": -131, "900 K": -147}, "with_a_coefficient_of_at_least_100_microvolt_per_K": {"highest_power_factor_over_relaxation_time_1e10_W_per_m_K2_s": {"300 K": 4.8}, "doping_at_that_power_factor_per_cm3": {"300 K": 6e+19}, "seebeck_coefficient_at_that_power_factor_microvolt_per_K": {"300 K": -101}}, "gap_of_these_bands_eV": 0.86}, "structure": {"cell": {"a": 6.282, "c": 18.16}, "sites": [["Cu", "6c", 0, 0, 0.0752], ["Sb", "6c", 0, 0, 0.3345], ["S", "18f", 0.0033, 0.3522, 0.9168]], "relaxed_in": "r²SCAN+rVV10", "starting_structure": "a calculated one from the Alexandria database"}, "ground_state": {"method": "r²SCAN+rVV10", "program": "dft", "energy_above_hull_meV_per_atom": 38, "magnetic_order": "none"}, "notes_on_the_results": {"notes": ["The bands are r²SCAN's, corrected by a fit to HSE06's own levels at 35 k-points. Near the edges the fit misses a point that is left out of it by about 4 meV, on average.", "The bands have a gap of 0.86 eV, against a gap of 0.29 eV in r²SCAN with spin–orbit coupling.", "Within 0.3 eV of their bottom, the conduction bands have minima at Γ (one valley) and at a point near k = (0, 0, 1.13) (2 valleys, 0.14 eV higher). Here k is in the reciprocal axes of the conventional cell. Valleys with a barrier of under 15 meV between them count as one.", "The undoped crystal's own electrons and holes change the coefficient by 10 μV/K or more up to 10¹⁸ per cm³ at 900 K, and the second set's often at heavier doping and lower temperature too. Those values hang on the gap, and on giving electrons and holes the same relaxation time.", "The undoped values hang on the gap, and the coefficient above all on the assumption that electrons and holes have the same relaxation time. At 600 K they hold only for a perfect crystal, since a real one's defects can outnumber so few carriers. At 300 K the gap is too wide for the sums to give them.", "The highest power factor is sought among the dopings of 10¹⁷ to 10²¹ per cm³ that give the coefficient the carriers' own sign, and leave the Fermi level within 0.5 eV of the gap. At 300 K its coefficient is under 100 μV/K in size, so the carriers' own conduction of heat would leave a poor thermoelectric."]}, "run_times": {"this_property": ["r²SCAN single point, 2 runs (10 atoms): 8 s (4×4×4 k-mesh) and 12 s (200 k-points) on 4 vCPUs (AMD EPYC).", "r²SCAN single point with band energies (10 atoms, 100 k-points, bands at 112 k-points): 9 s on 16 vCPUs (AMD EPYC).", "r²SCAN single point with band energies (10 atoms, 100 k-points, bands at 13 k-points): 15 s on 4 vCPUs (AMD EPYC).", "r²SCAN+SOC single point with band energies, 9 runs (10 atoms, 98 k-points): from 8 s (bands at 5 k-points) to 29 s (bands at 125 k-points) on 16 vCPUs (AMD EPYC), summing to 2.6 min.", "Gaussian-process model of a hybrid's correction to the bands, 3 runs: 2 to 3 s each on 4 vCPUs (AMD EPYC), summing to 7 s.", "HSE06+SOC single point with band energies, 2 runs (10 atoms, 25 k-points, light settings): 82 s (bands at 12 k-points) and 1.9 min (bands at 18 k-points) on 16 vCPUs.", "BoltzTraP2, band interpolation and Boltzmann transport (10 atoms, 8 bands, 506 irreducible k-points): 16 s on 4 vCPUs (AMD EPYC).", "BoltzTraP2, band interpolation and search for valleys (10 atoms, 8 bands, 506 irreducible k-points): 14 s on 4 vCPUs (AMD EPYC).", "Together these used 1.7 vCPU-hours."]}}